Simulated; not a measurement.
{"formula": "ZrO", "space_group": "P-62m", "property": "dilute substitutional solute", "of": {"solute": "Ba", "on_the_site_of": "Zr"}, "method": {"name": "r²SCAN supercell, relaxed in a fixed cell and corrected for its strain", "program": "dft", "known_error": "In pure non-magnetic metals, plain r²SCAN missed 22 measured heats of solution by 0.13 eV on average and up to 0.5, 32 changes of volume by 0.6 Å³ and up to 3.8, with transition metals' the worst, and 18 bindings with a vacancy by 0.07 eV and up to 0.2, and all three heats at saturation were 0.3 to 0.7 eV too high; no compound was checked."}, "notes": ["One atom of Ba took the place of one of Zr in a supercell of 54 atoms that repeats every 9.6 Å, and the atoms were relaxed in the fixed cell. Each of two unlike sites was calculated.", "No site between the atoms was calculated. Each relaxation kept its starting symmetry, so a lower form with less would have been missed. Zero-point motion and the entropy of vibrations are left out.", "An element's sites are numbered in the order in which the structure lists them."], "caution": "Some of these results are doubtful; see the notes after them.", "structure": {"cell": {"a": 5.283, "c": 3.195}, "sites": [["Zr", "1a", 0, 0, 0], ["Zr", "2d", "1/3", "2/3", 0.5], ["O", "3f", 0.4058, 0, 0]], "relaxed_in": "r²SCAN", "starting_structure": "a calculated one from the Materials Cloud three-dimensional crystals database, as copied in the data set Massive Atomic Diversity"}, "values": {"heat_of_solution_from_its_element_eV": null, "heat_of_solution_at_saturation_eV": null, "change_of_volume_Å3_per_solute_atom": null}, "ground_state": {"method": "r²SCAN", "program": "dft", "energy_above_hull_meV_per_atom": 0, "magnetic_order": "none"}, "notes_on_the_results": {"notes": ["With the Ba on Zr2, a check fails. The electrons or holes that it frees crowd the bands of so small a supercell, which can make its energy far too high. So the numbers below are only as calculated, and none counts as a value.", "Its heat of solution on Zr1 is 3.11 eV, counted from bcc Ba (space group Im-3m). That is for the growth of the host that favours the solute most, with a chemical potential, counted from the element at 0 K, of −0.39 eV for Zr, in equilibrium with solid ZrO₂ from the Materials Project. It would be 3.39 eV on Zr2. At saturation the heat on Zr1 is 4.19 eV, with chemical potentials, counted from the elements at 0 K, of −0.84 eV for Ba and −0.15 eV for Zr, in equilibrium with solid Zr₂O from OQMD and solid BaZrO₃ from the Materials Project. That heat depends on how stable solid Zr₂O really is, for which only a predicted structure was used. The higher that is, the less dissolves there. The other elements' sites weren't calculated, and may be cheaper.", "Relaxing moves the nearest atoms: 3 O by 0.30 Å outwards on average. By the cell's stress and the host's bulk modulus, each atom of Ba would swell the crystal by 9.0 Å³, or 70% of a mean atom's volume. For the fixed cell's strain, 0.05 eV has been taken off its energy there. For so large a misfit, larger cells changed the heats by up to 0.2 eV in our tests. No moment was put on the solute.", "The remaining notes are on the crystal's structure and ground state.", "The ground state's bands, in r²SCAN, touch or overlap only slightly, and that functional can close a real gap."]}, "run_times": {"this_property": ["Choice of a supercell: 3 s on 16 vCPUs (AMD EPYC).", "r²SCAN single point, 3 runs (6 atoms, 1,944 k-points): 19 to 20 s each on 4 vCPUs (AMD EPYC), summing to 58 s.", "r²SCAN single point, 4 runs (54 atoms): from 33 s (3×3×3 k-mesh, spin-polarised) to 1.7 min (6×6×6 k-mesh) on 16 vCPUs (AMD EPYC), summing to 4.2 min.", "r²SCAN relaxation in a fixed cell, 4 runs (54 atoms, 3×3×3 k-mesh): from 36 s (5 steps) to 55 s (6 steps) on 16 vCPUs (AMD EPYC), summing to 2.9 min.", "Together these used 2.0 vCPU-hours.", "Its runs, timed or not, include those on the perfect crystal, but not any shared ones behind its elements' energies and its competing phases."]}}